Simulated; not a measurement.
{"material": "monolayer α-In₂Se₃ (tetrahedral In down) on Au(111)", "family": "contacts to monolayer semiconductors", "design": {"channel": "tetra-down-In2Se3", "contact": "Au", "face": null}, "system": "monolayer α-In₂Se₃ (tetrahedral In down) on Au(111)", "channel": "α-In₂Se₃ (tetrahedral In down)", "contact": "Au", "contact_structure": "fcc", "contact_face": "(111)", "method": "One unstrained sheet on a slab of the contact, relaxed in r²SCAN+rVV10 by our DFT code, with 0.1 eV of Gaussian smearing, from a structure that the learned potential PET-MAD had chosen and relaxed. The free sheet's HSE06 band edges, with spin–orbit shifts from r²SCAN in VASP, are placed by the electrostatic potential at the sheet's innermost atoms. The values are the cells' weighted mean.", "check_against_measurements": {"summary": "Against published spectra of 18 monolayers on clean conductors (such as those of Bruix et al.), hole barriers were 0.20 eV off (root mean square, and 0.64 at worst), and the change from one channel to another 0.13 eV off, while three monolayer transistors' electron barriers (Xing et al. and Liu et al.) were 0.16 to 0.63 eV under the calculated ones. The change from one contact to another is much less sure: in those spectra it was 0.23 eV off, no better than predicting no change (0.20), and in devices, mostly of thicker flakes that were calculated as one sheet, it was 0.34 eV off against 0.42, a gain that rests on one laboratory's series, with only 5 of 14 large calculated changes measured at half their size or more. One more measured contact gave no result, as its relaxation didn't settle. A later comparison, with one spectrum each of MoSSe, WSSe, PtTe₂, phosphorene, arsenene and PbI₂ (such as that of Sakano et al.), was worse: their hole barriers were 0.38 eV off (0.73 for phosphorene), and a change of channel 0.41 eV, against 0.73 for predicting none. Beyond those, only the dichalcogenides of Mo and W, PtSe₂, InSe and GaSe were compared. The other properties, the metallic compounds and most of the other contacts weren't.", "properties": {"electron barrier": {"bar": "missed, with an error of 0.23 eV in a change of contact in spectra, against 0.20 for predicting no change, though it met the bar in devices and, over all the spectra, for a change of channel", "least_change_taken_as_resolved": "0.45 eV"}, "hole barrier": {"bar": "missed, with an error of 0.23 eV in a change of contact in spectra, against 0.20 for predicting no change, though it met the bar in devices and, over all the spectra, for a change of channel", "least_change_taken_as_resolved": "0.45 eV"}}, "failed": {"a barrier's change between two contacts, against spectra": "an error in a change of 0.23 eV, against a bar of 0.40 and 0.20 for predicting no change, though it beat that against devices"}}, "limits": "This is an ideal, clean and static contact to an undoped sheet, unlike a metal that is evaporated straight onto one. The free sheet's edges are moved rigidly, which leaves out the contact's screening of the gap and the mixing of their states. Barriers read from transistors can be far lower. Only pure Fe, Co and Ni have spin, and no charge density wave is looked for, though a contact's free top layer can relax into one. The sheet can shift one thin slab's work function by up to about 0.3 eV.", "notes": ["its edges are moved with the potential at its middle, so once carriers enter a band that lies on one side, the barriers can be off by about 0.3 eV"], "definitions": "The electron barrier is the sheet's conduction edge less the Fermi level, and the hole barrier the Fermi level less its valence edge. The spacing is between the two facing planes of atoms. The work of separation parts the two without letting either relax.", "free_sheet": {"structure": "α", "lattice_A": [4.028, 4.028], "ionisation_energy_eV": 5.498, "electron_affinity_eV": 3.96}, "values": {"electron_barrier_eV": 0.51, "hole_barrier_eV": 1.028, "work_function_of_slab_underside_eV": 5.192, "vacuum_level_change_on_adding_sheet_eV": 0.657, "rigid_work_of_separation_J_per_m2": 0.518, "spacing_between_outer_planes_A": 2.842}, "cells": [{"contact_thickness": "4 planes", "contact_strains": [0.0195, 0.0195], "area_A2": 98.35, "weight": 0.5, "values": {"electron_barrier_eV": 0.506, "hole_barrier_eV": 1.032, "work_function_of_slab_underside_eV": 5.195, "vacuum_level_change_on_adding_sheet_eV": 0.649, "rigid_work_of_separation_J_per_m2": 0.515, "spacing_between_outer_planes_A": 2.843}, "largest_force_eV_per_A": 0.016, "structure_from_learned_potential": {"cell_A": [[-2.014, 10.465, 0.0], [-8.056, -6.976, 0.0], [0.0, 0.0, 30.639]], "symbols": ["Se", "In", "Se", "In", "Se", "Se", "In", "Se", "In", "Se", "Se", "In", "Se", "In", "Se", "Se", "In", "Se", "In", "Se", "Se", "In", "Se", "In", "Se", "Se", "In", "Se", "In", "Se", "Se", "In", "Se", "In", "Se", "Au", "Au", "Au", "Au", "Au", "Au", "Au", "Au", "Au", "Au", "Au", "Au", "Au", "Au", "Au", "Au", "Au", "Au", "Au", "Au", "Au", "Au", "Au", "Au", "Au", "Au", "Au", "Au", "Au", "Au", "Au", "Au", "Au", "Au", "Au", "Au", "Au", "Au", "Au", "Au", "Au", "Au", "Au", "Au", "Au", "Au", "Au", "Au", "Au", "Au", "Au", "Au"], "positions_A": [[-16.058, 0.031, 16.795], [-16.044, 2.382, 18.046], [-16.026, 2.4, 20.571], [-14.01, 1.235, 22.285], [-16.02, 0.084, 23.604], [-18.076, 3.575, 16.802], [-18.038, 5.857, 18.14], [-18.051, 5.889, 20.643], [-16.029, 4.724, 22.281], [-18.026, 3.545, 23.606], [-13.989, 3.554, 16.816], [-14.019, 5.878, 18.085], [-14.005, 5.882, 20.599], [-12.001, 4.726, 22.35], [-14.031, 3.556, 23.608], [-16.059, 7.018, 16.82], [-16.053, 9.356, 18.072], [-16.032, 9.377, 20.588], [-14.011, 8.208, 22.268], [-16.009, 7.044, 23.602], [-10.0, 3.546, 16.918], [-9.996, 5.894, 18.14], [-9.983, 5.877, 20.644], [-7.961, 4.725, 22.33], [-9.977, 3.559, 23.639], [-11.988, 7.03, 16.825], [-12.017, 9.372, 18.082], [-11.996, 9.383, 20.597], [-9.981, 8.207, 22.28], [-12.0, 7.066, 23.606], [-14.031, 10.563, 16.833], [-14.046, 12.85, 18.155], [-14.004, 12.874, 20.656], [-11.999, 11.691, 22.343], [-14.024, 10.52, 23.606], [0.01, 0.0, 14.12], [-1.226, 2.675, 14.08], [-2.922, 0.272, 14.086], [-4.634, -2.141, 14.051], [-6.346, -4.57, 14.077], [-2.474, 5.369, 14.047], [-4.172, 2.952, 14.044], [-5.879, 0.544, 14.05], [-7.587, -1.877, 14.05], [-3.705, 8.056, 14.085], [-5.412, 5.638, 14.045], [-7.124, 3.226, 14.075], [-8.829, 0.818, 14.079], [-8.675, 2.504, 11.72], [-7.901, -5.277, 11.72], [-1.549, -0.716, 11.72], [-5.267, 7.334, 11.72], [-6.971, 4.919, 11.72], [-1.084, 4.383, 11.72], [-2.788, 1.968, 11.72], [-4.493, -0.447, 11.72], [-6.197, -2.862, 11.72], [-2.324, 7.066, 11.72], [-4.028, 4.651, 11.72], [-5.732, 2.236, 11.72], [-7.436, -0.179, 11.72], [-7.281, 1.52, 9.38], [-8.52, 4.204, 9.38], [-2.169, 8.765, 9.38], [-3.873, 6.35, 9.38], [-5.577, 3.935, 9.38], [-7.746, -3.578, 9.38], [-1.394, 0.984, 9.38], [-3.098, -1.431, 9.38], [-4.802, -3.846, 9.38], [-8.985, -0.894, 9.38], [-2.634, 3.667, 9.38], [-4.338, 1.252, 9.38], [-6.042, -1.163, 9.38], [-5.887, 0.537, 7.0], [-7.126, 3.22, 7.0], [-8.83, 0.805, 7.0], [-2.479, 5.366, 7.0], [-4.183, 2.952, 7.0], [-6.352, -4.562, 7.0], [-2.014, 10.465, 7.0], [-3.718, 8.05, 7.0], [-5.422, 5.635, 7.0], [-7.591, -1.878, 7.0], [-1.239, 2.683, 7.0], [-2.943, 0.268, 7.0], [-4.648, -2.147, 7.0]]}, "structure_after_dft": {"cell_A": [[-2.014, 10.465, 0.0], [-8.056, -6.976, 0.0], [0.0, 0.0, 30.639]], "symbols": ["Se", "In", "Se", "In", "Se", "Se", "In", "Se", "In", "Se", "Se", "In", "Se", "In", "Se", "Se", "In", "Se", "In", "Se", "Se", "In", "Se", "In", "Se", "Se", "In", "Se", "In", "Se", "Se", "In", "Se", "In", "Se", "Au", "Au", "Au", "Au", "Au", "Au", "Au", "Au", "Au", "Au", "Au", "Au", "Au", "Au", "Au", "Au", "Au", "Au", "Au", "Au", "Au", "Au", "Au", "Au", "Au", "Au", "Au", "Au", "Au", "Au", "Au", "Au", "Au", "Au", "Au", "Au", "Au", "Au", "Au", "Au", "Au", "Au", "Au", "Au", "Au", "Au", "Au", "Au", "Au", "Au", "Au", "Au"], "positions_A": [[-16.043, 0.05, 16.834], [-16.038, 2.389, 18.086], [-16.029, 2.395, 20.604], [-14.013, 1.233, 22.298], [-16.027, 0.077, 23.616], [-18.061, 3.566, 16.835], [-18.045, 5.874, 18.123], [-18.05, 5.884, 20.634], [-16.028, 4.723, 22.297], [-18.036, 3.554, 23.617], [-14.004, 3.555, 16.84], [-14.021, 5.875, 18.106], [-14.013, 5.882, 20.621], [-12.001, 4.723, 22.322], [-14.021, 3.556, 23.618], [-16.045, 7.036, 16.848], [-16.042, 9.367, 18.103], [-16.03, 9.371, 20.619], [-14.014, 8.21, 22.3], [-16.023, 7.045, 23.619], [-9.997, 3.552, 16.87], [-9.995, 5.885, 18.122], [-9.987, 5.877, 20.633], [-7.97, 4.722, 22.317], [-9.985, 3.56, 23.631], [-12.001, 7.035, 16.848], [-12.006, 9.371, 18.105], [-12.002, 9.373, 20.62], [-9.986, 8.209, 22.296], [-12.0, 7.053, 23.62], [-14.022, 10.543, 16.85], [-14.027, 12.852, 18.128], [-14.011, 12.864, 20.638], [-12.0, 11.696, 22.321], [-14.018, 10.532, 23.62], [-0.0, -0.003, 14.032], [-1.224, 2.68, 14.014], [-2.935, 0.286, 14.018], [-4.64, -2.141, 13.987], [-6.341, -4.578, 14.012], [-2.486, 5.37, 13.99], [-4.174, 2.956, 13.989], [-5.89, 0.544, 13.986], [-7.593, -1.885, 13.984], [-3.727, 8.062, 14.019], [-5.422, 5.629, 13.988], [-7.134, 3.208, 14.011], [-8.85, 0.802, 14.014], [-8.675, 2.504, 11.68], [-7.901, -5.277, 11.68], [-1.549, -0.716, 11.68], [-5.267, 7.334, 11.68], [-6.971, 4.919, 11.68], [-1.084, 4.383, 11.68], [-2.788, 1.968, 11.68], [-4.493, -0.447, 11.68], [-6.197, -2.862, 11.68], [-2.324, 7.066, 11.68], [-4.028, 4.651, 11.68], [-5.732, 2.236, 11.68], [-7.436, -0.179, 11.68], [-7.281, 1.52, 9.385], [-8.52, 4.204, 9.385], [-2.169, 8.765, 9.385], [-3.873, 6.35, 9.385], [-5.577, 3.935, 9.385], [-7.746, -3.578, 9.385], [-1.394, 0.984, 9.385], [-3.098, -1.431, 9.385], [-4.802, -3.846, 9.385], [-8.985, -0.894, 9.385], [-2.634, 3.667, 9.385], [-4.338, 1.252, 9.385], [-6.042, -1.163, 9.385], [-5.887, 0.537, 7.057], [-7.126, 3.22, 7.057], [-8.83, 0.805, 7.057], [-2.479, 5.366, 7.057], [-4.183, 2.952, 7.057], [-6.352, -4.562, 7.057], [-2.014, 10.465, 7.057], [-3.718, 8.05, 7.057], [-5.422, 5.635, 7.057], [-7.591, -1.878, 7.057], [-1.239, 2.683, 7.057], [-2.943, 0.268, 7.057], [-4.648, -2.147, 7.057]]}}, {"contact_thickness": "5 planes", "contact_strains": [0.0195, 0.0195], "area_A2": 98.35, "weight": 0.5, "values": {"electron_barrier_eV": 0.514, "hole_barrier_eV": 1.024, "work_function_of_slab_underside_eV": 5.19, "vacuum_level_change_on_adding_sheet_eV": 0.666, "rigid_work_of_separation_J_per_m2": 0.521, "spacing_between_outer_planes_A": 2.84}, "largest_force_eV_per_A": 0.014, "structure_from_learned_potential": {"cell_A": [[-2.014, 10.465, 0.0], [-8.056, -6.976, 0.0], [0.0, 0.0, 33.006]], "symbols": ["Se", "In", "Se", "In", "Se", "Se", "In", "Se", "In", "Se", "Se", "In", "Se", "In", "Se", "Se", "In", "Se", "In", "Se", "Se", "In", "Se", "In", "Se", "Se", "In", "Se", "In", "Se", "Se", "In", "Se", "In", "Se", "Au", "Au", "Au", "Au", "Au", "Au", "Au", "Au", "Au", "Au", "Au", "Au", "Au", "Au", "Au", "Au", "Au", "Au", "Au", "Au", "Au", "Au", "Au", "Au", "Au", "Au", "Au", "Au", "Au", "Au", "Au", "Au", "Au", "Au", "Au", "Au", "Au", "Au", "Au", "Au", "Au", "Au", "Au", "Au", "Au", "Au", "Au", "Au", "Au", "Au", "Au", "Au", "Au", "Au", "Au", "Au", "Au", "Au", "Au", "Au", "Au", "Au", "Au", "Au", "Au"], "positions_A": [[-7.686, 5.082, 19.182], [-7.662, 7.364, 20.519], [-7.674, 7.389, 23.021], [-5.654, 6.217, 24.66], [-7.657, 5.043, 25.979], [-9.679, 8.543, 19.279], [-9.678, 10.883, 20.513], [-9.672, 10.863, 23.016], [-7.661, 9.707, 24.718], [-9.684, 8.542, 26.006], [-5.681, 8.526, 19.207], [-5.659, 10.861, 20.462], [-5.657, 10.871, 22.975], [-3.637, 9.707, 24.644], [-5.633, 8.538, 25.98], [-7.678, 12.0, 19.187], [-7.668, 14.358, 20.427], [-7.664, 14.361, 22.951], [-5.648, 13.196, 24.656], [-7.659, 12.048, 25.98], [-1.599, 8.531, 19.197], [-1.631, 10.872, 20.45], [-1.62, 10.879, 22.966], [0.39, 9.703, 24.658], [-1.628, 8.556, 25.975], [-3.645, 12.051, 19.193], [-3.662, 14.349, 20.502], [-3.63, 14.368, 23.007], [-1.624, 13.189, 24.703], [-3.645, 12.021, 25.976], [-5.626, 15.522, 19.171], [-5.647, 17.838, 20.45], [-5.649, 17.845, 22.966], [-3.642, 16.686, 24.699], [-5.663, 15.517, 25.976], [0.006, 0.003, 16.408], [-1.228, 2.69, 16.442], [-2.937, 0.265, 16.413], [-4.648, -2.146, 16.452], [-6.353, -4.552, 16.448], [-2.462, 5.368, 16.443], [-4.173, 2.95, 16.416], [-5.884, 0.526, 16.45], [-7.584, -1.878, 16.484], [-3.714, 8.051, 16.411], [-5.42, 5.64, 16.418], [-7.122, 3.217, 16.417], [-8.824, 0.797, 16.445], [-8.675, 2.504, 14.081], [-7.901, -5.277, 14.081], [-1.549, -0.716, 14.081], [-5.267, 7.334, 14.081], [-6.971, 4.919, 14.081], [-1.084, 4.383, 14.081], [-2.788, 1.968, 14.081], [-4.493, -0.447, 14.081], [-6.197, -2.862, 14.081], [-2.324, 7.066, 14.081], [-4.028, 4.651, 14.081], [-5.732, 2.236, 14.081], [-7.436, -0.179, 14.081], [-7.281, 1.52, 11.734], [-8.52, 4.204, 11.734], [-2.169, 8.765, 11.734], [-3.873, 6.35, 11.734], [-5.577, 3.935, 11.734], [-7.746, -3.578, 11.734], [-1.394, 0.984, 11.734], [-3.098, -1.431, 11.734], [-4.802, -3.846, 11.734], [-8.985, -0.894, 11.734], [-2.634, 3.667, 11.734], [-4.338, 1.252, 11.734], [-6.042, -1.163, 11.734], [-5.887, 0.537, 9.384], [-7.126, 3.22, 9.384], [-8.83, 0.805, 9.384], [-2.479, 5.366, 9.384], [-4.183, 2.952, 9.384], [-6.352, -4.562, 9.384], [-2.014, 10.465, 9.384], [-3.718, 8.05, 9.384], [-5.422, 5.635, 9.384], [-7.591, -1.878, 9.384], [-1.239, 2.683, 9.384], [-2.943, 0.268, 9.384], [-4.648, -2.147, 9.384], [-4.493, -0.447, 7.0], [-5.732, 2.236, 7.0], [-7.436, -0.179, 7.0], [-1.084, 4.383, 7.0], [-2.788, 1.968, 7.0], [-6.971, 4.919, 7.0], [-8.675, 2.504, 7.0], [-2.324, 7.066, 7.0], [-4.028, 4.651, 7.0], [-6.197, -2.862, 7.0], [-7.901, -5.277, 7.0], [-1.549, -0.716, 7.0], [-5.267, 7.334, 7.0]]}, "structure_after_dft": {"cell_A": [[-2.014, 10.465, 0.0], [-8.056, -6.976, 0.0], [0.0, 0.0, 33.006]], "symbols": ["Se", "In", "Se", "In", "Se", "Se", "In", "Se", "In", "Se", "Se", "In", "Se", "In", "Se", "Se", "In", "Se", "In", "Se", "Se", "In", "Se", "In", "Se", "Se", "In", "Se", "In", "Se", "Se", "In", "Se", "In", "Se", "Au", "Au", "Au", "Au", "Au", "Au", "Au", "Au", "Au", "Au", "Au", "Au", "Au", "Au", "Au", "Au", "Au", "Au", "Au", "Au", "Au", "Au", "Au", "Au", "Au", "Au", "Au", "Au", "Au", "Au", "Au", "Au", "Au", "Au", "Au", "Au", "Au", "Au", "Au", "Au", "Au", "Au", "Au", "Au", "Au", "Au", "Au", "Au", "Au", "Au", "Au", "Au", "Au", "Au", "Au", "Au", "Au", "Au", "Au", "Au", "Au", "Au", "Au", "Au", "Au"], "positions_A": [[-7.682, 5.071, 19.183], [-7.667, 7.377, 20.473], [-7.673, 7.384, 22.984], [-5.652, 6.22, 24.641], [-7.66, 5.051, 25.961], [-9.683, 8.544, 19.218], [-9.685, 10.874, 20.472], [-9.678, 10.863, 22.983], [-7.664, 9.708, 24.669], [-9.681, 8.544, 25.978], [-5.67, 8.538, 19.195], [-5.662, 10.869, 20.45], [-5.655, 10.868, 22.966], [-3.637, 9.708, 24.641], [-5.645, 8.542, 25.965], [-7.679, 12.014, 19.184], [-7.671, 14.358, 20.43], [-7.667, 14.357, 22.948], [-5.65, 13.195, 24.639], [-7.663, 12.042, 25.962], [-1.619, 8.537, 19.195], [-1.628, 10.872, 20.448], [-1.624, 10.872, 22.964], [0.389, 9.706, 24.641], [-1.625, 8.55, 25.964], [-3.644, 12.04, 19.193], [-3.651, 14.353, 20.467], [-3.634, 14.363, 22.979], [-1.624, 13.194, 24.665], [-3.642, 12.029, 25.963], [-5.642, 15.521, 19.178], [-5.655, 17.839, 20.447], [-5.652, 17.845, 22.963], [-3.639, 16.685, 24.664], [-5.658, 15.518, 25.96], [-0.005, 0.004, 16.336], [-1.243, 2.695, 16.36], [-2.941, 0.26, 16.338], [-4.653, -2.156, 16.366], [-6.37, -4.561, 16.364], [-2.469, 5.384, 16.359], [-4.174, 2.952, 16.333], [-5.876, 0.522, 16.366], [-7.589, -1.876, 16.383], [-3.713, 8.054, 16.337], [-5.429, 5.641, 16.335], [-7.129, 3.212, 16.335], [-8.818, 0.805, 16.362], [-8.675, 2.504, 14.032], [-7.901, -5.277, 14.032], [-1.549, -0.716, 14.032], [-5.267, 7.334, 14.032], [-6.971, 4.919, 14.032], [-1.084, 4.383, 14.032], [-2.788, 1.968, 14.032], [-4.493, -0.447, 14.032], [-6.197, -2.862, 14.032], [-2.324, 7.066, 14.032], [-4.028, 4.651, 14.032], [-5.732, 2.236, 14.032], [-7.436, -0.179, 14.032], [-7.281, 1.52, 11.736], [-8.52, 4.204, 11.736], [-2.169, 8.765, 11.736], [-3.873, 6.35, 11.736], [-5.577, 3.935, 11.736], [-7.746, -3.578, 11.736], [-1.394, 0.984, 11.736], [-3.098, -1.431, 11.736], [-4.802, -3.846, 11.736], [-8.985, -0.894, 11.736], [-2.634, 3.667, 11.736], [-4.338, 1.252, 11.736], [-6.042, -1.163, 11.736], [-5.887, 0.537, 9.435], [-7.126, 3.22, 9.435], [-8.83, 0.805, 9.435], [-2.479, 5.366, 9.435], [-4.183, 2.952, 9.435], [-6.352, -4.562, 9.435], [-2.014, 10.465, 9.435], [-3.718, 8.05, 9.435], [-5.422, 5.635, 9.435], [-7.591, -1.878, 9.435], [-1.239, 2.683, 9.435], [-2.943, 0.268, 9.435], [-4.648, -2.147, 9.435], [-4.493, -0.447, 7.112], [-5.732, 2.236, 7.112], [-7.436, -0.179, 7.112], [-1.084, 4.383, 7.112], [-2.788, 1.968, 7.112], [-6.971, 4.919, 7.112], [-8.675, 2.504, 7.112], [-2.324, 7.066, 7.112], [-4.028, 4.651, 7.112], [-6.197, -2.862, 7.112], [-7.901, -5.277, 7.112], [-1.549, -0.716, 7.112], [-5.267, 7.334, 7.112]]}}], "notes_on_the_results": {"notes": ["the sheet is polar, so its ionisation energy and affinity are those of the side that faces the contact; on the free sheet's far side the vacuum level differs from that side's by +1.36 eV, in r²SCAN"]}, "run_times": ["starting structure from the learned potential PET-MAD, 2 runs (87 to 100 atoms): 34 to 46 s each on 16 vCPUs (AMD EPYC, Intel Xeon).", "r²SCAN+rVV10 relaxation in our DFT code (87 atoms): 832 s on 16 vCPUs (AMD EPYC).", "r²SCAN+rVV10 single point in our DFT code, 2 runs (87 to 100 atoms): 164 to 337 s each on 60 vCPUs (AMD EPYC).", "r²SCAN+rVV10 single points on the whole and its two parts in our DFT code (87 atoms): 379 s on 16 vCPUs (AMD EPYC).", "r²SCAN+rVV10 relaxation in our DFT code (100 atoms): 309 s on 60 vCPUs (AMD EPYC).", "r²SCAN+rVV10 single points on the whole and its two parts in our DFT code (100 atoms): 144 s on 60 vCPUs (AMD EPYC)."]}